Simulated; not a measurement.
{"formula": "SnO", "space_group": "P4/nmm", "property": "a dopant's or impurity's charge states, levels and formation energy", "of": {"defect": "N on O's site"}, "series": ["Guests on O's site in SnO (P4/nmm)", "N on O's site in different crystals"], "results": {"r²SCAN+rVV10": {"method": {"name": "r²SCAN+rVV10 supercell at one k-point, searched from several starting structures in PBEsol, corrected for its size, and set against HSE06's band edges, with the energies of the states that are stable or nearly so from a larger supercell of 100 atoms at four k-points", "program": "VASP 6.6.1 for the supercells and the alignment of the band edges, and our DFT code for the host's permittivities, gap in HSE06 and competing phases, with our own scripts for the search, the relaxations and the size correction", "known_error": "As it's run here, 23 levels of single acceptors were 0.20 eV from measured ones on average, or 48% of their mean depth, and mostly too deep. It gave no value for 1 more, which may be the harder ones. For impurities of all sorts it missed our pass mark in Ge, since it lacked over a fifth of the levels and it often mistook the change from one guest to another: 29 levels were 24% of the gap off on average, and mostly too high. The tests of the method as it's run here weren't blind: the calculation, and our rules for which values count, were refined after results on those cases had been seen, though nothing was fitted to them. With earlier builds and no larger supercell, a blind test missed our pass mark on 15 acceptors, whose depths were 0.20 eV from measured ones on average (75% of the mean depth), and mostly too large. Formation energies were checked only for 8 interstitial 3d metals in Si, and were 0.43 eV (16%) from measured ones on average, and mostly too low.", "formation_energies": "They are VASP's, all raised by 0.04 eV, which is our DFT code's difference from it on single points at a charge of −1, each with its own elements. That is because VASP's PAW files here are lighter."}, "values": {"host_band_gap_in_HSE06_eV": 0.27, "stable_charges": [0, -1], "transition_levels": [{"charges": "0/-1", "rests_on": "a hydrogen-like model with r²SCAN's band mass", "above_valence_band_eV": 0.11, "below_conduction_band_eV": 0.16, "kind": "shallow acceptor"}], "formation_energy_with_fermi_level_at_valence_band_top_eV": {"0": 1.41, "-1": 1.51}, "formation_energy_with_fermi_level_in_mid_gap_eV": 1.38, "growth_for_these_energies": {"favours_the_defect": "most", "chemical_potentials_from_elements_at_0_K_eV": {"N": -1.03, "O": -2.93}, "in_equilibrium_with": ["the phases into which the crystal would decompose, in its place", "N₂ gas at 1000 K and 1 bar", "elemental Sn", "solid SnO₂ from the Materials Project"]}}, "bader_charges": {"method": "Bader's partition of r²SCAN+rVV10's density in our DFT code, on VASP's structures and spins, in units of e. They are usually much smaller than formal charges.", "by_the_cell's_charge": {"−1": {"guest": -1.62, "atom_that_it_replaces": -1.33, "nearest_neighbours": [{"element": "Sn", "count": 4, "mean_charge": 1.26, "in_the_perfect_crystal": 1.33}]}}}, "second_code": {"method": "Our DFT code repeated the stable states in r²SCAN+rVV10 as single points on VASP's structures and spins, with its own PAW files and its own energies of the elements. It then searched each for a lower electronic state, with the spin free and the atoms held. The structures, the band edges, any change in a larger supercell and any hydrogen-like estimate are taken from the first calculation, so those aren't checked.", "formation_energy_from_the_elements_in_mid_gap": {"VASP_eV": 3.24, "dft_eV": 3.28, "difference_as_percent": 1.4}, "search_by_charge": {"−1": "It found no state more than 0.05 eV lower."}}}, "HSE06": {"method": {"name": "HSE06 supercell at one k-point, with the atoms relaxed from where r²SCAN+rVV10 left them after a search in PBEsol, and corrected for its size, with r²SCAN+rVV10's changes of energy in a larger supercell of 100 atoms at four k-points", "program": "Our DFT code, after the semilocal runs in VASP 6.6.1, with our own scripts for the search, the relaxations and the size correction", "known_error": "As it's run here, 22 levels of single acceptors were 0.12 eV from measured ones on average, or 29% of their mean depth. It gave no value for 2 more, which may be the harder ones. For impurities of all sorts it missed our pass mark in Ge, since it lacked over a fifth of the levels and it often mistook the change from one guest to another: 30 levels were 24% of the gap off on average, and mostly too high. The tests of the method as it's run here weren't blind: the calculation, and our rules for which values count, were refined after results on those cases had been seen, though nothing was fitted to them."}, "values": {"host_band_gap_eV": 0.33, "stable_charges": [0, -1], "transition_levels": [{"charges": "0/-1", "rests_on": "a hydrogen-like model with r²SCAN's band mass", "above_valence_band_eV": 0.11, "below_conduction_band_eV": 0.22, "kind": "shallow acceptor"}]}}, "DD-RSH-CAM": {"method": {"name": "DD-RSH-CAM supercell at one k-point, with the atoms relaxed from where r²SCAN+rVV10 left them after a search in PBEsol, and corrected for its size, with r²SCAN+rVV10's changes of energy in a larger supercell of 100 atoms at four k-points", "program": "Our DFT code, after the semilocal runs in VASP 6.6.1, with our own scripts for the search, the relaxations and the size correction", "known_error": "As it's run here, 20 levels of single acceptors were 0.53 eV from measured ones on average, or 122% of their mean depth, and mostly too deep. We count that as a miss. It gave no value for 4 more, which may be the harder ones. For impurities of all sorts it missed our pass mark in Ge, since it lacked over a fifth of the levels and it often mistook the change from one guest to another: 30 levels were 23% of the gap off on average, and mostly too high. The tests of the method as it's run here weren't blind: the calculation, and our rules for which values count, were refined after results on those cases had been seen, though nothing was fitted to them."}, "values": {"host_band_gap_eV": 0.56, "stable_charges": [0, -1], "transition_levels": [{"charges": "0/-1", "rests_on": "a hydrogen-like model with r²SCAN's band mass", "above_valence_band_eV": 0.11, "below_conduction_band_eV": 0.45, "kind": "shallow acceptor"}]}}}, "agreement": "The functionals r²SCAN+rVV10, HSE06 and DD-RSH-CAM agree that this defect can turn negative (an acceptor level), and that it is stable at a charge of 0 and −1. A level counts here however deep it is, and needn't dope the crystal. The one level that can be compared is (0/−1): r²SCAN+rVV10, HSE06 and DD-RSH-CAM make it shallow by the same hydrogen-like model, and differ by 21% of the gap. These results aren't independent: the hybrids start from r²SCAN+rVV10's structures and spins, or from each other's, and try no other charge, and r²SCAN+rVV10 takes HSE06's band edges.", "formation_energy_from_the_elements_in_mid_gap": {"about": "The guest comes from its element at 0 K, and any atom that it replaces returns to its own, so no compound limits their chemical potentials. The Fermi level is in the middle of HSE06's gap, and each method has its own lowest charge there. The elements have r²SCAN's structures and magnetic orders in each method, but for weak moments and moves worth under 0.05 eV, and any change that r²SCAN found in a larger supercell is added in each. Unless it's noted otherwise, the r²SCAN and rev-vdW-DF2 values are VASP's, shifted by our DFT code's difference from it on single points in r²SCAN. The HSE06 value comes from the same code and supercells as its levels, with no dispersion forces. The rev-vdW-DF2 value comes from single points in VASP on r²SCAN's structures and spins, at each charge within 0.5 eV of the lowest in r²SCAN. HSE06's and rev-vdW-DF2's formation energies haven't been checked against measurements.", "r²SCAN+rVV10": {"program": "VASP, shifted towards our DFT code", "charge": -1, "energy_eV": 3.28}, "HSE06": {"program": "our DFT code", "charge": -1, "energy_eV": 3.23, "by_charge_with_fermi_level_at_valence_band_top_eV": {"−1": 3.4}}, "rev-vdW-DF2": {"program": "VASP, shifted towards our DFT code", "charge": -1, "energy_eV": 3.28}, "agreement": {"on_the_sign": "they agree", "spread_eV": 0.05, "spread_as_percent_of_the_mean_size": 2}}, "explaining_quantities": {"about": "These are for the first supercell, and the charges that came out stable, except those whose energy is only an estimate. Each functional relaxes from the last one's structure, and stops once it's predicted to gain under 8 meV more (16 in r²SCAN, after its first step), so distances may be a few hundredths of an Å off its own minimum, or still the last one's. One k-point can split bonds that should be equal, by as much as 6% for a soft centre in a narrow gap, and so a splitting of that size doesn't show a real distortion. A guest's move off its site may be false too. Orbitals are Kohn–Sham ones at the supercell's one k-point, which misses the band edges, and count from that functional's own valence-band top with no correction for the cell's charge, so they aren't transition levels. The nearest atoms needn't all be bonded.", "host_band_edges_on_r²SCAN+rVV10's_structure_with_the_mean_potentials_aligned": {"r²SCAN+rVV10": {"valence_band_top_eV": 0.0, "conduction_band_bottom_eV": 0.03}, "HSE06": {"valence_band_top_eV": -0.16, "conduction_band_bottom_eV": 0.11}}, "host_static_permittivity_in_r²SCAN_principal_values": [12.6, 22.2, 22.2], "r²SCAN+rVV10": {"moments_and_shares": "within VASP's atomic spheres", "nearest_atoms_of_the_replaced_atom_Å": {"Sn": [2.22, 2.22, 2.22, 2.22], "O": [2.68, 2.68, 2.68, 2.68]}, "by_charge": {"-1": {"no_atom_moved_in_this_functional": true, "nearest_atoms_Å": {"Sn": [2.16, 2.16, 2.17, 2.17], "O": [2.75, 2.75, 2.76, 2.76]}, "guest_off_its_site_Å": 0.02, "largest_move_of_a_host_atom_Å": 0.08, "the_cell's_moment_μB": 0, "highest_filled_orbital": {"eV": -0.11, "percent_on_the_guest": 3}, "lowest_empty_orbital": {"eV": 1.11, "percent_on_the_guest": 0}}}}, "HSE06": {"moments_and_shares": "Hirshfeld's and Voronoi's, in our DFT code", "nearest_atoms_of_the_replaced_atom_Å": {"Sn": [2.21, 2.21, 2.21, 2.21], "O": [2.68, 2.68, 2.68, 2.68]}, "by_charge": {"-1": {"nearest_atoms_Å": {"Sn": [2.15, 2.15, 2.15, 2.15], "O": [2.75, 2.76, 2.77, 2.77]}, "guest_off_its_site_Å": 0.01, "largest_move_of_a_host_atom_Å": 0.08, "the_cell's_moment_μB": 0, "highest_filled_orbital": {"eV": -0.17, "percent_on_the_guest": 4}, "lowest_empty_orbital": {"eV": 1.5, "percent_on_the_guest": 0}}}}, "DD-RSH-CAM": {"moments_and_shares": "Hirshfeld's and Voronoi's, in our DFT code", "nearest_atoms_of_the_replaced_atom_Å": {"Sn": [2.2, 2.2, 2.2, 2.2], "O": [2.68, 2.68, 2.68, 2.68]}, "by_charge": {"-1": {"nearest_atoms_Å": {"Sn": [2.15, 2.16, 2.16, 2.16], "O": [2.75, 2.76, 2.76, 2.77]}, "guest_off_its_site_Å": 0.01, "largest_move_of_a_host_atom_Å": 0.08, "the_cell's_moment_μB": 0, "highest_filled_orbital": {"eV": -0.15, "percent_on_the_guest": 4}, "lowest_empty_orbital": {"eV": 1.75, "percent_on_the_guest": 0}}}}}, "structure": {"host": {"relaxed_in": "r²SCAN+rVV10", "relaxed_by": "our DFT code", "origin_choice": 2, "cell": {"a": 3.795, "c": 4.767}, "sites": [["Sn", "2c", 0.25, 0.25, 0.2403], ["O", "2a", 0.75, 0.25, 0]], "starting_structure": "a measured one from the Crystallography Open Database"}, "defect_in_r²SCAN+rVV10": {"supercell_vectors_Å": [[7.589, -3.795, 4.767], [3.795, 7.589, -4.767], [-3.795, 7.589, 4.767]], "the_16_nearest_atoms_from_the_guest_by_charge_Å": {"-1": [["Sn", 1.86, 0.01, 1.12], ["Sn", -0.01, -1.84, -1.14], ["Sn", -1.86, 0.0, 1.12], ["Sn", -0.01, 1.85, -1.14], ["O", 1.95, -1.94, -0.01], ["O", -1.95, 1.94, 0.0], ["O", -1.96, -1.95, -0.02], ["O", 1.95, 1.96, -0.03], ["O", 0.0, -3.78, 0.04], ["O", 0.0, 3.79, 0.03], ["O", 3.79, 0.01, -0.08], ["O", -3.79, 0.0, -0.07], ["Sn", 0.01, -1.88, 3.59], ["Sn", -0.01, 1.89, 3.59], ["Sn", -1.91, -0.01, -3.62], ["Sn", 1.91, 0.01, -3.63]]}}}, "notes": {"on all the methods": ["Charges from +1 to −1 were calculated, in a supercell of 48 atoms whose images lie 9.7 Å apart. There, at one mean-value k-point, away from Γ, VASP relaxed 15 defect structures with PBEsol, and then, with r²SCAN+rVV10, the best at each charge that the defect held. A relaxation stops, often at its first step in the second functional, once it is predicted to gain under 4 meV more in the first or 8 meV in the second (16 after its first step), and that gain is counted. One that runs out of steps may have up to 50 meV left. The size correction (after Kumagai and Oba) uses a static permittivity of 13 to 22 by axis. That permittivity may not be converged. Of the structures in PBEsol, 4 began from random distortions, at a charge of −1. Where PBEsol left other forms near the best there, the lowest few were relaxed in r²SCAN+rVV10 too. Last, one in PBEsol began from the best structure of a nearby charge. That stage found no clearly lower state that is counted.", "Only the nearest neighbours are listed, so longer bonds may be left out.", "Every value leaves out spin–orbit coupling.", "The host was relaxed with its symmetry kept. On a coarser k-mesh that both codes took, VASP's gap with the supercell's PAW files differs from our DFT code's in HSE06 by +0.017 eV (+6.2%), and in DD-RSH-CAM by +0.030 eV (+8.4%).", "DD-RSH-CAM's share of exact exchange comes from the electronic permittivity in r²SCAN, and wasn't made self-consistent. Fitted to the screening in the random-phase approximation on r²SCAN's bands, its inverse range is 1.30 Å⁻¹.", "The search can still miss a lower structure. In 91 settled defects of a random sample, twelve further random starting structures at each charge that they held lowered the least energy at some Fermi level by over 0.1 eV in 11, in r²SCAN's first supercell. The median of those falls was 0.4 eV (17% of the gap), and the largest 1.9 eV. Counting unstable charges too, 27 of 424 states fell by over 0.1 eV. This record's values include no such further random structures.", "To scale any error here, 0.1 eV is 37% of this crystal's gap in HSE06. The tests and other runs of ours that the methods' notes cite mostly used earlier builds of the programs."], "on r²SCAN+rVV10": ["Aligned by the mean electrostatic potential, HSE06's valence-band top lies 0.16 eV below r²SCAN+rVV10's, and its conduction-band bottom 0.08 eV above r²SCAN+rVV10's, whose gap is 0.03 eV with the supercell's settings. Since its bands meet or nearly do, r²SCAN+rVV10's edges needn't be the same states as HSE06's, so whatever rests on them is rough. Unless it is said below, a deep level stays put while those edges move, so its depth changes by that edge's shift.", "With r²SCAN+rVV10, VASP also relaxed the states that are stable or nearly so in a larger supercell, of 100 atoms whose images lie 12.3 Å apart, and corrected them likewise. That changed their energies by −0.03 eV at −1. In that cell they and the perfect crystal were last relaxed with four k-points in place of one, which by itself changed their energies by up to 0.01 eV. The results include those changes, while the structures are the first cell's. Any other charge takes the change of the nearest one that was repeated. Counting from the valence-band top, the first cell alone gave (0/−1) shallow, about 0.11 eV from the valence-band top by a hydrogen-like model.", "The level (0/−1) is shallow: no deeper state of its hole was found by a search that began in PBEsol, and a hydrogen-like model with a calculated band mass of 2.6 free-electron masses binds it by roughly 0.11 eV.", "At a charge of −1, it has 4 Sn at 2.17 Å and 4 O at 2.76 Å, where O had 4 Sn at 2.22 Å and 4 O at 2.68 Å.", "These energies put the crystal 40 meV per atom above its competing phases of other formulas, so it is taken as level with them, which narrows the chemical potentials' range or fixes them.", "With the Fermi level at the valence-band top, the formation energy is 4.55 eV at a charge of +1. By these runs that charge is never stable, and in a larger cell the defect may not keep it.", "N₂ and O₂ are taken as no richer than at 1000 K and 1 bar, and all else is at 0 K.", "The chemical potentials rest on energies at 0 K in r²SCAN+rVV10, by our DFT code, of the elements, the host and any competing phases, each relaxed within its symmetry and searched for lower magnetic states in small cells. Those phases were picked from lists of known and predicted crystals by earlier calculations and learned potentials' estimates, so one may have been missed. Unmeasured cells that seem to be only the host with a little of the guest weren't counted."], "on HSE06": ["Our DFT code then relaxed the perfect cell and four of the defect's structures in HSE06, on the same lattice but without dispersion forces. The perfect cell's atoms moved by up to 0.02 Å, which gained 0.05 eV, and the defect's structures were given the same moves beforehand. The valence-band top and the gap of 0.33 eV are HSE06's by our DFT code for the crystal's own cell, whose atoms were relaxed likewise, but on a k-mesh and with its symmetry kept. That widened the gap by 0.06 eV.", "At each structure's end our DFT code searched for a lower electronic state, with the net spin free. The atoms were held in that search, so it can miss a state that is lower only once they have moved. For the states that count it found none more than 0.03 eV lower.", "With r²SCAN+rVV10, VASP also relaxed the states that are stable or nearly so in a larger supercell, of 100 atoms whose images lie 12.3 Å apart, and corrected them likewise. That changed their energies by −0.03 eV at −1. In that cell they and the perfect crystal were last relaxed with four k-points in place of one, which by itself changed their energies by up to 0.01 eV. HSE06 wasn't run in that cell, and its energies at those charges are given the same changes. Any other charge takes the change of the nearest one that was repeated.", "As the Fermi level rises through the gap, the defect's charge goes from 0 to −1. (0/−1) is shallow: no deeper state of its hole was found, and a hydrogen-like model with a calculated band mass of 2.6 free-electron masses binds it by roughly 0.11 eV. No positive state was found to be stable in the gap.", "Counting from the valence-band top, the study from r²SCAN+rVV10's energies, in HSE06's gap of 0.27 eV on r²SCAN's structure, has (0/−1) shallow, about 0.11 eV from the valence-band top by a hydrogen-like model.", "At a charge of −1, it has 4 Sn at 2.15 Å and 4 O at 2.76 Å, where O had 4 Sn at 2.21 Å and 4 O at 2.68 Å.", "The defect's own relaxation in HSE06 gained 0.01 eV at +1, 0.04 eV at 0 and 0.00 eV at −1.", "These further numbers aren't settled. Another state at a charge of 0 isn't counted, since some of the charge is in a band. If it is counted, then by HSE06's own states, at +1, 0 and −1, (0/−1) lies 0.07 eV above the valence-band top. The energy of so spread a hole depends on the cell. At its one k-point, the perfect crystal's highest filled level lies 0.27 eV below the valence-band top, and the hole gains up to 0.16 eV by exchange with itself.", "A shallow level's depth isn't the hybrid's own, since the model takes the mass and permittivity that the study in r²SCAN used."], "on DD-RSH-CAM": ["Our DFT code then relaxed the perfect cell and four of the defect's structures in DD-RSH-CAM, on the same lattice but without dispersion forces. The perfect cell's atoms moved by up to 0.03 Å, which gained 0.26 eV, and the defect's structures were given the same moves beforehand. The valence-band top and the gap of 0.56 eV are DD-RSH-CAM's by our DFT code for the crystal's own cell, whose atoms were relaxed likewise, but on a k-mesh and with its symmetry kept. That widened the gap by 0.20 eV. DD-RSH-CAM's share of exact exchange falls from 100% at short range to 13% at long range, which is the inverse of the crystal's electronic permittivity, and is half way between at 0.4 Å.", "At each structure's end our DFT code searched for a lower electronic state, with the net spin free. The atoms were held in that search, so it can miss a state that is lower only once they have moved. For the states that count it found none more than 0.03 eV lower.", "With r²SCAN+rVV10, VASP also relaxed the states that are stable or nearly so in a larger supercell, of 100 atoms whose images lie 12.3 Å apart, and corrected them likewise. That changed their energies by −0.03 eV at −1. In that cell they and the perfect crystal were last relaxed with four k-points in place of one, which by itself changed their energies by up to 0.01 eV. DD-RSH-CAM wasn't run in that cell, and its energies at those charges are given the same changes. Any other charge takes the change of the nearest one that was repeated.", "As the Fermi level rises through the gap, the defect's charge goes from 0 to −1. (0/−1) is shallow: no deeper state of its hole was found, and a hydrogen-like model with a calculated band mass of 2.6 free-electron masses binds it by roughly 0.11 eV. No positive state was found to be stable in the gap.", "Counting from the valence-band top, the study from r²SCAN+rVV10's energies, in HSE06's gap of 0.3 eV, has (0/−1) shallow, about 0.11 eV from the valence-band top by a hydrogen-like model.", "At a charge of −1, it has 4 Sn at 2.16 Å and 2 O at 2.76 Å, where O had 4 Sn at 2.20 Å and 2 O at 2.68 Å.", "The defect's own relaxation in DD-RSH-CAM gained 0.03 eV at +1, 0.08 eV at 0 and 0.01 eV at −1.", "These further numbers aren't settled. Another state at a charge of 0 isn't counted, since some of the charge is in a band. If it is counted, then by DD-RSH-CAM's own states, at +1, 0 and −1, (0/−1) lies 0.21 eV above the valence-band top. The energy of so spread a hole depends on the cell. At its one k-point, the perfect crystal's highest filled level lies 0.26 eV below the valence-band top, and the hole gains up to 0.26 eV by exchange with itself.", "A shallow level's depth isn't the hybrid's own, since the model takes the mass and permittivity that the study in r²SCAN used. In our tests on oxides of Zn, Cd or main-group metals, DD-RSH-CAM's gap was usually wider than the measured one, in nine of them by 0.7 eV on average. So this gap may be too wide, and levels may lie nearer one edge or both than is given."]}, "run_times": ["HSE06 single point, with a search for lower states, in our DFT code (48 atoms): 269 s on 8 vCPUs (Intel Xeon).", "HSE06 relaxation, with a search for lower states, in our DFT code, 5 runs (48 atoms): 218 to 557 s each on 8 vCPUs (AMD EPYC, Intel Xeon).", "HSE06 band edges of the host in our DFT code (4 atoms): 5 s on 16 vCPUs (AMD EPYC).", "HSE06 relaxation of the host's own cell in our DFT code (4 atoms): 30 s on 8 vCPUs (Intel Xeon).", "HSE06 band edges of the host in our DFT code (4 atoms): 15 s on 8 vCPUs (AMD EPYC).", "DD-RSH-CAM single point, with a search for lower states, in our DFT code (48 atoms): 415 s on 8 vCPUs (Intel Xeon).", "DD-RSH-CAM relaxation, with a search for lower states, in our DFT code, 6 runs (48 atoms): 260 to 1,096 s each on 8 vCPUs (AMD EPYC, Intel Xeon).", "DD-RSH-CAM band edges of the host in our DFT code (4 atoms): 12 s on 16 vCPUs (AMD EPYC).", "DD-RSH-CAM relaxation of the host's own cell in our DFT code (4 atoms): 20 s on 8 vCPUs (AMD EPYC).", "DD-RSH-CAM band edges of the host in our DFT code (4 atoms): 45 s on 8 vCPUs (Intel Xeon).", "HSE06 single point of a reference in our DFT code, 2 runs (2 atoms): 6 to 10 s each on 8 vCPUs (AMD EPYC).", "r²SCAN+rVV10 single point, with a search for lower states, in our DFT code, 2 runs (48 atoms): 44 to 50 s each on 8 vCPUs (AMD EPYC, Intel Xeon).", "r²SCAN+rVV10 single point of a reference in our DFT code, 2 runs (2 atoms): 8 to 19 s each on 8 vCPUs (AMD EPYC)."]}